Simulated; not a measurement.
{"formula": "CrNi", "space_group": "P4/mmm", "property": "phonon-limited electrical resistivity", "method": {"name": "An attempt at harmonic phonons and their coupling to each spin's electrons by linear response in PBEsol, without spin–orbit coupling, and then at the Boltzmann equation with the spins held as they came out, whose result our own script scales to the converged plasma energies", "program": "dft"}, "notes": ["Its metals are perfectly ordered here, and a real alloy of them may not be. The resistivity is the ordered model's. Scattering by disorder is left out, and can far outweigh the phonons', so the disordered alloy's may be many times higher.", "Magnons and disorder of the spins are left out. They add to the resistivity and mix the two spins' currents, the more so the nearer the ordering temperature is, which isn't calculated here.", "These numbers are for spins that are held in order, which can itself make directions differ. If the real crystal orders only below 300 K, or not at all, then at 300 K its current isn't polarised, and any disordered moments may scatter more than the phonons do.", "It's in PBEsol since we don't run r²SCAN's linear response on magnets.", "The remaining notes are on the crystal's structure and ground state.", "r²SCAN puts the magnetic metals Cr, Fe and Co too low in energy beside many of their compounds, so one that has been made can seem unstable, most of all where that element is among its competing phases.", "r²SCAN can give a metal moments that are too large, or that the real one lacks, and can choose the wrong order.", "r²SCAN's large moments on Cr made several metals' volumes over 5% too large in our tests."], "caution": "Some of these results are doubtful; see the notes after them.", "values": {"resistivity_300K_microohm_cm": null}, "structure": {"cell": {"a": 2.515, "c": 3.683}, "sites": [["Cr", "1a", 0, 0, 0], ["Ni", "1d", 0.5, 0.5, 0.5]], "relaxed_in": "r²SCAN", "starting_structure": "a calculated one from the Open Quantum Materials Database"}, "ground_state": {"method": "r²SCAN", "program": "dft", "energy_above_hull_meV_per_atom": 3, "magnetic_order": "ferrimagnetic"}, "notes_on_the_results": {"notes": ["No value is given. PBEsol loses or turns 48% of its moments, so the response would be of another state than the ground state's. Either state may be the real one.", "The run's numbers follow all the same. They may be far off.", "The DFT code relaxed the crystal again in PBEsol, starting from the ground state's magnetic order, where its volume is 6.8% smaller and its cell's proportions change by 3%. The moments within its atoms' spheres are 51% below the ground state's, and its net moment is 0.00 μB per formula unit, against the ground state's 0.19. Linear response gave its harmonic phonons and their coupling to each spin's electrons, on a mesh that stands for a supercell 12 Å wide.", "With the spins held as they came out, the Boltzmann equation gives a perfect crystal 42.2 μΩ cm from phonons at 300 K, as the inverse of its mean conductivity. It is 56.2 in the plane of a and b, and 28.2 along c. The mean free path, weighted by the current, is 2.48 nm. That is so short that a real crystal's resistivity would begin to saturate.", "Carriers, in PBEsol: those of each spin have a plasma energy of 2.79 eV and 0.76 states per eV per atom, with λ = 0.59 and λ_tr = 0.71. λ_tr counts each collision by how much it turns the current.", "The two spins conduct alike along every direction, so the current isn't polarised.", "By Drude's formula, the resistivity is scaled from the plasma energies on the Fermi surface's mesh to the converged ones. On half as many points along each axis of that mesh, it differs by up to 3%. For any spin that carries much of the current, the full mesh's density of states is within 3% of the converged one. The phonons' own mesh wasn't refined."], "on_the_method": {"known_error": "It leaves out magnons and disorder of the spins, and in our tests it gave 0.24 to 0.79 times the measured resistivities of seven magnets that are ordered at 300 K, and Fe's current a polarisation of 21%, against 77% measured in a film (arXiv:2412.20531). Those runs had passed the checks that this one failed."}}, "run_times": {"this_property": ["PBEsol single point (4 atoms, 192 k-points, spin-polarised): 6 s on 4 vCPUs (Intel Xeon).", "PBEsol relaxation (4 atoms, 768 k-points, spin-polarised, 6 steps): 15 s on 4 vCPUs (Intel Xeon).", "PBEsol relaxation (4 atoms, 4,704 k-points, spin-polarised, 5 steps): 12 s on 16 vCPUs (Intel Xeon).", "PBEsol DFPT electron–phonon coupling with its ground state and Boltzmann resistivity (4 atoms, 864 k-points, 32-point q-mesh, 10,976-point fine k- and q-mesh, spin-polarised): 16 min on 60 vCPUs (Intel Xeon).", "Together these used 16 vCPU-hours."]}}